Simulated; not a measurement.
{"formula": "ZrO2", "space_group": "Pca2_1", "property": "Raman spectrum", "method": {"name": "harmonic modes at Γ, from force constants, Born charges and Raman tensors by perturbation theory in r²SCAN, with Placzek's formula for a powder's areas at 532 nm and 300 K, off resonance", "program": "The DFT code, with our own scripts for the modes, their symmetries and their areas", "known_error": "In our tests on 40 insulators, half of 110 measured Raman lines were met within 1.4%, and nine in ten within 7%; the line of largest area was the one that is measured strongest in 8 of 10 crystals (whose spectra we took from memory), and no efficiency was set against a measured one."}, "notes": ["Strongest means of largest area. Widths aren't calculated, and a narrow line may stand taller.", "Stability away from Γ wasn't calculated.", "The remaining notes are on the crystal's structure and ground state.", "The gap in r²SCAN is typically 20 to 30% too narrow, by our tests."], "values": {"lines_allowed_by_symmetry": 33, "strongest_line_cm-1": 121, "strongest_line_percent_of_area": 16, "strongest_line_efficiency_1e-9_per_cm_per_sr": 150, "total_efficiency_1e-9_per_cm_per_sr": 960, "lines": [{"frequency_cm-1": 121, "symmetry": "A1", "area_percent_of_strongest": 100, "kinetic_energy_and_motion": "O 77%, Zr 23%"}, {"frequency_cm-1": 286, "symmetry": "A1", "area_percent_of_strongest": 67, "kinetic_energy_and_motion": "O 88%"}, {"frequency_cm-1": 317, "symmetry": "A1", "area_percent_of_strongest": 49, "kinetic_energy_and_motion": "O 79%, Zr 21%; stretches Zr–O"}, {"frequency_cm-1": 353, "symmetry": "A1", "area_percent_of_strongest": 44, "kinetic_energy_and_motion": "O 96%"}, {"frequency_cm-1": 390, "symmetry": "B2", "area_percent_of_strongest": 8, "kinetic_energy_and_motion": "O 78%, Zr 22%; stretches Zr–O"}, {"frequency_cm-1": 536, "symmetry": "B2", "area_percent_of_strongest": 44, "kinetic_energy_and_motion": "O 98%; stretches Zr–O"}, {"frequency_cm-1": 565, "symmetry": "A1", "area_percent_of_strongest": 31, "kinetic_energy_and_motion": "O 99%; stretches Zr–O"}, {"frequency_cm-1": 612, "symmetry": "B1", "area_percent_of_strongest": 33, "kinetic_energy_and_motion": "O 97%; stretches Zr–O"}, {"frequency_cm-1": 632, "symmetry": "A2", "area_percent_of_strongest": 45, "kinetic_energy_and_motion": "O 99%; stretches Zr–O"}, {"frequency_cm-1": 724, "symmetry": "B2", "area_percent_of_strongest": 1, "kinetic_energy_and_motion": "O 99%; stretches Zr–O"}], "other_lines_cm-1": [167, 169, 183, 186, 187, 194, 229, 252, 291, 302, 305, 331, 341, 375, 389, 393, 445, 463, 469, 510, 562, 663, 680], "optical_modes_by_where_symmetry_allows_them": {"Raman": "9A2", "Raman and infrared": "8A1 + 8B1 + 8B2"}, "mean_electronic_permittivity": 5.04}, "measured": ["Measured on ZrO2 (phase not stated): electronic permittivity 4.8 (refractive index squared)."], "structure": {"cell": {"a": 5.287, "b": 5.073, "c": 5.098}, "sites": [["Zr", "4a", 0.0306, 0.2335, 0], ["O", "4a", 0.1341, 0.4322, 0.3584], ["O", "4a", 0.2294, 0.9636, 0.7512]], "relaxed_in": "r²SCAN", "starting_structure": "a calculated one from the Materials Project"}, "ground_state": {"method": "r²SCAN", "program": "dft", "energy_above_hull_meV_per_atom": 17, "magnetic_order": "none"}, "notes_on_the_results": {"notes": ["Of the 33 lines, 10 are described in full. What is described has about 66% of the area, and takes in the 8 strongest.", "Polar modes are given at their transverse frequencies, with only the Raman area that is scattered near those. Their longitudinal and oblique waves scatter at other frequencies, up to 792 cm⁻¹, and are left out of the lines, the total and the shares.", "The remaining notes are on the crystal's structure and ground state.", "The crystal lies 17 meV per atom above another structure of this formula, a measured one (COD 2300296) in space group P2_1/c."]}, "run_times": {"this_property": ["r²SCAN DFPT Γ-point phonons, permittivity and Born charges with their ground state (12 atoms, 72 k-points, 288-point k-mesh for the field's response in a reduced basis): 1.7 min on 16 vCPUs (AMD EPYC).", "r²SCAN DFPT Raman tensors and χ⁽²⁾ with their ground state (12 atoms, 3×3×3 k-mesh, 4×4×4 k-mesh for the field's response in a reduced basis): 1.8 min on 16 vCPUs (AMD EPYC).", "Together these used 56 vCPU-minutes."]}}